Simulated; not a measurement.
{"material": "amorphous SiO₂/largely crystalline HfO₂ with an oxide layer of 75% Po and 25% Dy", "family": "dipole layers between amorphous silica and largely crystalline hafnia", "design": {"dopant": "Dy", "codopant": "Po", "share": 75}, "added_cations_1e14_per_cm2": {"Dy": 1.81, "Po": 5.44}, "method": "Learned potentials made this structure. NEP89 quenched the two films, and PET-MAD relaxed them, and then, with every mass set to 25 u, melted the middle of the stack at 5000 K, held it at 3200 K for 4.5 ps, cooled it to 1400 K in 9 ps and then to 100 K, and relaxed it. r²SCAN in our DFT code at 500 eV (PAW, Γ point, dipole correction) then relaxed it for up to 12 steps, towards 0.12 eV/Å. Atoms tagged 0 stayed where the potentials put them, and those tagged 2 moved as one body. The undoped stacks' and crystalline oxides' values were calculated beforehand in our DFT code, with the same PAW files. A threshold shift is the vacuum step of a blank, which is the same stack with a layer of HfO₂, less this stack's. The learned potential is poor for open 4f shells, so it melted Y in place of Dy, and only the DFT relaxation tells the two apart. There Dy is trivalent, with its 4f electrons held in the core, so their levels are left out of the gap.", "check_against_measurements": "This method missed its check: for six elements, differences between mean shifts were 0.32 V off, where 0.25 was allowed and predicting no change gives 0.44. That supports a large change's direction, and not its size. The other quantities are unchecked. Measured with Dy alone, in other stacks: about −0.25 V from a 1 nm cap, of which an unknown share reached the interface (Van Elshocht et al., Journal of Vacuum Science and Technology B 27, 209, 2009). No measured shift was compared for Po.", "limits": "There is no silicon channel, gate metal or fixed charge, and the layer was put at the interface by hand. The potentials have no explicit long-range electrostatics. PET-MAD's energies favour large dipoles more than r²SCAN's do, so it probably exaggerates differences between layers. The slab's free faces can set its gap. The melt's height is fixed by an assumed volume for each oxide, which the added thickness mostly repeats.", "note": "This is one small glass. Its step scatters from glass to glass by 0.6 to 1.2 V, depending on the layer, so only the mean of many is a prediction. A state's shares are as our DFT code divides it among the atoms, and another division would give other shares.", "caution": "Some of these results are doubtful; see the notes after them.", "zero_of_the_shifts": "The blank only adds HfO₂ to HfO₂, which should shift nothing, yet its vacuum step lies 0.26 ± 0.05 V from that of the stack with no layer, for an unknown cause. So the zero of these shifts is unsure by about that much, and those from the blank were mostly more negative than the measured ones.", "threshold_shift_of_all_cells_V": {"mean": -0.756, "standard_error": 0.068, "cells": 127, "mean_from_the_stack_with_no_layer": -0.495}, "r2SCAN": {"vacuum_step_hafnia_less_silica_eV": 0.097, "slab_gap_eV": 2.515, "highest_filled_state_shares": {"O": 0.95, "Si": 0.0, "Hf": 0.05, "Po": 0.0, "Dy": 0.0}, "lowest_empty_state_shares": {"O": 0.45, "Si": 0.02, "Hf": 0.02, "Po": 0.5, "Dy": 0.0}, "threshold_shift_V": -1.774, "largest_force_left_eV_per_angstrom": 0.085, "dopants": {"Dy": {"effective_coordination_number": 6.14, "oxygen_bond_angstrom": 2.296, "share_of_its_oxygens_on_Si": 0.3, "share_of_its_oxygens_on_Hf": 0.6}, "Po": {"effective_coordination_number": 3.52, "oxygen_bond_angstrom": 2.057, "share_of_its_oxygens_on_Si": 0.45, "share_of_its_oxygens_on_Hf": 0.4}}, "Si_O_Si_bridges": 40, "oxygens_on_one_Si": 17, "O_O_bonds": 0}, "structure_from_the_learned_potentials": {"cell_angstrom": [10.5, 10.5, 30.0], "elements": "O O O O Si O O Si Si Si O O Si O O O O Si Si O O O O O Si Si O Si O O O O O Si Si Si O Si Si Si Si O O O O O O Si O O O O O O O O O O Si Si Si O O Si O O Si O O O Si O O O Hf O O Hf O O O Hf O O Hf O Hf Hf O O O O Hf Hf Hf O O O Hf Hf O O O O O O O Hf Hf Hf Hf O O Hf Hf O O O O Hf O O Hf Hf O Hf O Hf O O O Hf O O O O O O Hf O O O O O Po O Po O Po Dy Po O O O O O O O Po O O O Po Dy O O O", "tags": "01001011111001110110111010011010100000000111001001101010000100000110111021211212122221222112111221122222221111111222111112112112121212122222121111111111111111111111111", "positions_angstrom": [[6.782, 2.084, 7.704], [7.692, 9.953, 17.179], [2.41, 1.189, 8.502], [6.141, 0.869, 5.465], [3.935, 3.882, 14.897], [6.708, 7.78, 6.733], [5.469, 7.542, 12.21], [10.304, 1.977, 11.173], [10.199, 4.925, 9.977], [4.838, 6.222, 11.585], [1.282, 1.314, 10.911], [4.824, 8.987, 5.586], [7.979, 6.825, 7.151], [5.558, 2.2, 12.071], [4.896, 6.157, 9.945], [0.904, 5.422, 10.972], [10.348, 5.186, 8.386], [2.36, 0.524, 9.958], [8.83, 7.34, 10.088], [9.706, 1.882, 8.107], [1.828, 8.74, 18.567], [6.903, 9.167, 13.592], [8.834, 5.714, 10.394], [5.014, 4.557, 7.902], [5.241, 0.747, 11.303], [10.426, 5.354, 6.771], [1.465, 5.712, 6.319], [2.221, 8.283, 14.326], [2.092, 9.442, 9.588], [2.702, 5.34, 8.597], [10.103, 3.369, 10.378], [10.083, 3.88, 6.214], [9.903, 2.145, 12.717], [9.359, 0.531, 8.941], [7.016, 2.098, 6.092], [4.957, 0.007, 6.193], [5.346, 5.989, 5.643], [6.513, 0.741, 8.561], [1.21, 9.049, 8.225], [5.143, 7.518, 6.253], [9.977, 2.309, 6.56], [7.785, 7.974, 11.149], [10.27, 7.928, 10.492], [1.38, 7.097, 13.548], [9.336, 6.486, 6.276], [7.905, 10.429, 8.58], [3.652, 0.616, 10.887], [2.366, 6.455, 7.47], [0.948, 1.643, 6.226], [6.167, 9.917, 11.244], [5.872, 1.323, 9.885], [7.331, 5.355, 7.34], [3.296, 6.099, 11.99], [8.602, 1.874, 5.752], [4.003, 3.745, 10.422], [1.222, 7.476, 8.015], [6.362, 3.542, 5.691], [3.753, 7.246, 7.116], [2.174, 0.802, 6.906], [9.014, 9.642, 16.35], [5.979, 4.816, 6.621], [10.334, 9.829, 8.5], [5.356, 10.391, 7.79], [4.13, 4.898, 9.218], [1.809, 9.721, 6.877], [2.032, 9.474, 13.192], [4.682, 3.553, 11.939], [3.577, 0.885, 6.085], [9.309, 0.882, 10.509], [2.531, 3.728, 15.712], [6.642, 8.631, 12.072], [8.545, 7.534, 8.471], [7.683, 5.626, 22.709], [7.329, 4.58, 19.72], [2.431, 6.745, 23.006], [2.281, 7.132, 20.81], [9.199, 0.092, 15.012], [9.433, 1.493, 23.007], [2.462, 1.565, 20.852], [7.681, 8.152, 22.517], [3.806, 8.068, 14.756], [4.181, 4.161, 24.106], [4.173, 2.905, 22.522], [5.932, 8.118, 24.468], [2.431, 1.496, 23.007], [10.328, 9.738, 17.249], [5.933, 6.744, 23.0], [4.181, 9.41, 24.104], [2.434, 5.311, 24.535], [3.423, 0.258, 15.319], [4.254, 2.122, 18.439], [0.678, 8.151, 22.519], [7.976, 8.317, 20.51], [7.677, 6.51, 16.207], [4.006, 2.817, 20.261], [5.935, 5.309, 24.529], [0.68, 2.902, 22.524], [6.725, 9.685, 19.828], [5.664, 1.761, 17.093], [5.933, 1.494, 23.005], [9.432, 2.866, 24.477], [2.429, 8.118, 24.475], [5.932, 0.058, 24.532], [2.433, 0.06, 24.533], [4.181, 0.379, 22.713], [7.681, 2.902, 22.521], [9.198, 5.703, 17.193], [5.915, 5.967, 19.258], [7.727, 2.607, 20.111], [0.682, 2.439, 20.131], [6.184, 9.019, 18.093], [7.18, 2.151, 18.27], [3.694, 3.396, 13.289], [0.682, 9.407, 24.104], [7.682, 9.406, 24.102], [9.433, 0.056, 24.534], [6.231, 7.006, 20.885], [6.035, 5.617, 17.113], [4.77, 7.503, 18.401], [5.26, 9.662, 14.939], [9.685, 3.65, 19.472], [7.682, 0.377, 22.715], [4.398, 6.702, 16.391], [2.487, 5.828, 19.292], [9.431, 8.115, 24.472], [9.167, 5.521, 19.236], [2.029, 3.978, 19.929], [7.684, 4.16, 24.102], [5.871, 2.08, 20.81], [9.431, 5.309, 24.531], [4.331, 5.418, 14.906], [0.682, 4.158, 24.108], [1.074, 1.419, 15.431], [5.931, 2.869, 24.473], [6.456, 0.801, 15.19], [0.682, 0.375, 22.714], [0.684, 5.624, 22.715], [2.431, 2.869, 24.479], [9.434, 6.743, 23.002], [4.173, 8.154, 22.519], [4.346, 4.829, 19.712], [4.181, 5.628, 22.714], [9.871, 9.059, 20.174], [9.406, 1.572, 20.846], [7.912, 0.964, 13.752], [2.64, 6.241, 17.301], [9.011, 4.307, 13.479], [0.042, 4.38, 14.74], [2.712, 0.9, 13.552], [1.882, 10.49, 17.103], [1.616, 7.269, 11.466], [4.99, 10.28, 17.081], [8.025, 2.884, 14.551], [7.623, 7.319, 18.643], [4.611, 0.124, 13.078], [1.079, 1.728, 18.292], [7.863, 5.657, 14.479], [0.554, 6.164, 18.943], [0.735, 3.146, 16.343], [4.995, 2.97, 15.665], [5.595, 4.876, 12.152], [9.178, 6.629, 20.892], [1.351, 9.044, 20.54], [0.439, 7.443, 17.14], [1.564, 8.627, 15.728], [9.002, 8.051, 15.923], [6.062, 8.016, 16.044]]}, "structure_after_r2SCAN": {"cell_angstrom": [10.5, 10.5, 30.0], "elements": "O O O O Si O O Si Si Si O O Si O O O O Si Si O O O O O Si Si O Si O O O O O Si Si Si O Si Si Si Si O O O O O O Si O O O O O O O O O O Si Si Si O O Si O O Si O O O Si O O O Hf O O Hf O O O Hf O O Hf O Hf Hf O O O O Hf Hf Hf O O O Hf Hf O O O O O O O Hf Hf Hf Hf O O Hf Hf O O O O Hf O O Hf Hf O Hf O Hf O O O Hf O O O O O O Hf O O O O O Po O Po O Po Dy Po O O O O O O O Po O O O Po Dy O O O", "tags": "01001011111001110110111010011010100000000111001001101010000100000110111021211212122221222112111221122222221111111222111112112112121212122222121111111111111111111111111", "positions_angstrom": [[6.782, 2.084, 7.704], [7.686, 10.128, 17.022], [2.41, 1.189, 8.502], [6.141, 0.869, 5.465], [4.049, 3.956, 14.821], [6.708, 7.78, 6.733], [5.484, 7.6, 12.138], [10.326, 1.974, 11.146], [10.206, 4.917, 9.968], [4.867, 6.258, 11.558], [1.292, 1.304, 10.875], [4.824, 8.987, 5.586], [7.979, 6.825, 7.151], [5.69, 2.257, 12.017], [4.876, 6.186, 9.914], [0.912, 5.407, 10.963], [10.348, 5.186, 8.386], [2.383, 0.52, 9.948], [8.859, 7.345, 10.081], [9.706, 1.882, 8.107], [1.955, 8.914, 18.338], [6.96, 9.243, 13.509], [8.854, 5.718, 10.397], [5.014, 4.557, 7.902], [5.272, 0.772, 11.309], [10.426, 5.354, 6.771], [1.465, 5.712, 6.319], [2.235, 8.432, 14.153], [2.112, 9.437, 9.577], [2.702, 5.34, 8.597], [10.112, 3.36, 10.344], [10.083, 3.88, 6.214], [9.968, 2.166, 12.682], [9.359, 0.531, 8.941], [7.016, 2.098, 6.092], [4.957, 0.007, 6.193], [5.346, 5.989, 5.643], [6.513, 0.741, 8.561], [1.21, 9.049, 8.225], [5.143, 7.518, 6.253], [9.977, 2.309, 6.56], [7.822, 7.988, 11.127], [10.307, 7.918, 10.476], [1.375, 7.237, 13.398], [9.336, 6.486, 6.276], [7.905, 10.429, 8.58], [3.679, 0.683, 10.841], [2.366, 6.455, 7.47], [0.948, 1.643, 6.226], [6.21, 9.943, 11.164], [5.875, 1.354, 9.864], [7.331, 5.355, 7.34], [3.332, 6.117, 11.976], [8.602, 1.874, 5.752], [4.04, 3.754, 10.413], [1.222, 7.476, 8.015], [6.362, 3.542, 5.691], [3.753, 7.246, 7.116], [2.174, 0.802, 6.906], [9.052, 9.837, 16.254], [5.979, 4.816, 6.621], [10.334, 9.829, 8.5], [5.356, 10.391, 7.79], [4.13, 4.898, 9.218], [1.809, 9.721, 6.877], [2.108, 9.6, 12.99], [4.784, 3.585, 11.902], [3.577, 0.885, 6.085], [9.314, 0.878, 10.507], [2.689, 3.715, 15.684], [6.678, 8.674, 12.021], [8.545, 7.534, 8.471], [7.815, 5.771, 22.465], [7.473, 4.715, 19.499], [2.563, 6.89, 22.762], [2.431, 7.28, 20.564], [9.244, 0.29, 14.921], [9.565, 1.638, 22.763], [2.583, 1.686, 20.594], [7.813, 8.297, 22.273], [3.81, 8.194, 14.598], [4.313, 4.306, 23.862], [4.305, 3.05, 22.278], [6.064, 8.262, 24.224], [2.563, 1.641, 22.763], [10.378, 9.947, 17.137], [6.065, 6.888, 22.756], [4.313, 9.555, 23.859], [2.566, 5.456, 24.291], [3.478, 0.412, 15.159], [4.382, 2.21, 18.235], [0.81, 8.296, 22.275], [8.079, 8.452, 20.28], [7.776, 6.685, 16.061], [4.137, 2.944, 20.04], [6.067, 5.454, 24.285], [0.812, 3.047, 22.28], [6.777, 9.802, 19.645], [5.822, 1.848, 16.936], [6.065, 1.639, 22.761], [9.564, 3.011, 24.233], [2.561, 8.263, 24.231], [6.064, 0.203, 24.288], [2.565, 0.205, 24.289], [4.313, 0.524, 22.469], [7.813, 3.046, 22.277], [9.319, 5.857, 16.981], [6.039, 6.057, 19.041], [7.864, 2.754, 19.92], [0.82, 2.615, 19.957], [6.195, 9.112, 17.946], [7.343, 2.307, 18.064], [3.782, 3.409, 13.23], [0.814, 9.552, 23.86], [7.814, 9.551, 23.858], [9.565, 0.201, 24.29], [6.36, 7.13, 20.633], [6.134, 5.744, 16.894], [4.797, 7.56, 18.215], [5.302, 9.782, 14.816], [9.836, 3.795, 19.241], [7.814, 0.522, 22.471], [4.465, 6.803, 16.188], [2.632, 5.981, 19.051], [9.563, 8.26, 24.228], [9.314, 5.648, 19.016], [2.158, 4.137, 19.711], [7.816, 4.305, 23.858], [6.006, 2.215, 20.571], [9.563, 5.454, 24.287], [4.37, 5.505, 14.72], [0.814, 4.303, 23.864], [1.143, 1.556, 15.228], [6.063, 3.014, 24.229], [6.481, 0.927, 15.018], [0.814, 0.52, 22.47], [0.816, 5.769, 22.471], [2.563, 3.014, 24.235], [9.566, 6.888, 22.758], [4.305, 8.299, 22.275], [4.473, 4.929, 19.46], [4.313, 5.773, 22.47], [9.986, 9.189, 19.915], [9.547, 1.718, 20.61], [7.981, 1.111, 13.653], [2.686, 6.379, 17.039], [9.08, 4.422, 13.378], [0.175, 4.449, 14.523], [2.725, 1.013, 13.429], [1.967, 10.666, 16.93], [1.674, 7.238, 11.371], [5.023, 10.376, 16.907], [8.105, 3.006, 14.451], [7.682, 7.475, 18.378], [4.664, 0.236, 12.956], [1.202, 1.958, 18.033], [8.025, 5.847, 14.307], [0.692, 6.317, 18.743], [0.829, 3.25, 16.207], [5.189, 3.134, 15.56], [5.672, 4.928, 12.087], [9.292, 6.78, 20.642], [1.453, 9.159, 20.314], [0.51, 7.663, 17.004], [1.547, 8.848, 15.512], [9.06, 8.254, 15.811], [6.101, 8.145, 15.88]]}, "notes_on_the_results": {"known_limit": "Where our DFT code holds a lanthanide's 4f shell in the core, it uses pslibrary's PAW files with an added f projector. That projector was set by agreement with VASP, so a repeat in VASP isn't wholly independent. "}, "run_times": ["melt and quench of 2 cells with the learned potential PET-MAD, 64 runs (167 atoms): 2,096 to 4,806 s each on 4 vCPUs (AMD EPYC, Intel Xeon).", "r²SCAN relaxation in our DFT code, 128 runs (167 atoms): 538 to 2,374 s each on 16 vCPUs (AMD EPYC, Intel Xeon).", "HSE06 single point in our DFT code, 4 runs (167 atoms): 766 to 1,958 s each on 16 vCPUs (AMD EPYC, Intel Xeon)."]}